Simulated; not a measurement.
{"formula": "KNbTeO6", "space_group": "Ima2", "property": "relaxed structure and formation energy", "method": {"name": "r²SCAN", "program": "dft", "known_error": "On oxides and halides in our tests, it missed measured formation enthalpies by 0.07 eV per atom and volumes by 1% on average. Its competing phases and elements may have used any of our builds. Put on one zero, their energies agreed within 0.13 meV per atom in nine of ten, but about one magnetic run in fifty ended in another state."}, "notes": ["A learned potential took the relaxation's first steps, and DFT finished it. No distortion of lower symmetry was looked for, except any that an order of spins or orbitals brings, so the crystal may be unstable against one.", "The values with spin–orbit coupling rest on a further run, with no atom moved. All the others leave it out.", "The hull is built from a list of measured and predicted phases of these elements, in the same method. Most of those were relaxed by a learned potential and then loosely by DFT, which in a few left the potential's cell as it was.", "In our tests the cohesive energies of 22 transition metals missed by 0.4 eV per atom on average, and a compound carries its elements' errors in proportion.", "A label such as O1 counts that element's sites, in the structure's order.", "The formation energy is relative to bcc K, bcc Nb, trigonal Te and O₂ molecules.", "In a wide-gap oxide of Ti, V, Nb, Ta, Mo or W, the gap in r²SCAN is typically 0 to 15% below the measured edge of absorption, by our tests."], "values": {"formation_energy_eV_per_atom": -2.04, "energy_above_hull_meV_per_atom": 0, "cohesive_energy_eV_per_atom": 4.99, "band_gap_eV": 3.14, "gap_is_direct": false, "least_direct_gap_eV": 3.37, "density_g_per_cm3": 4.31, "volume_Å3_per_atom": 15.21, "magnetic_order": "none", "formation_energy_with_spin_orbit_eV_per_atom": -2.032, "band_gap_with_spin_orbit_eV": 3.14, "least_direct_gap_with_spin_orbit_eV": 3.37, "dimensions_of_bonding": 3, "is_polar": true, "nearest_neighbours_Å": {"Nb–O": 1.82, "Te–O": 1.9, "K–O": 2.83}, "neighbours": {"K": "9 O at 2.83 to 3.45 Å [4 more O at 3.67 to 3.68 Å]", "Nb": "6 O at 1.82 to 2.17 Å [NbO₆ octahedron, uneven bonds, angles 83 to 97°]", "Te": "6 O (4 at 1.90 and 2 at 1.95 Å) [TeO₆ octahedron, angles 86 to 94°]", "O1": "2 Te at 1.95 Å (135° apart) and 2 K at 3.06 and 3.17 Å", "O2": "2 Nb at 1.82 and 2.17 Å (139° apart) and 1 K at 3.24 Å", "O3": "1 Te at 1.90 Å, 1 Nb at 1.97 Å (Te–O–Nb 143°) and 1 K at 3.40 Å", "O4": "1 Te at 1.90 Å, 1 Nb at 2.00 Å (Te–O–Nb 136°) and 2 K at 2.83 and 3.45 Å"}, "shortest_distances_of_other_pairs_Å": {"Nb–Nb": 3.73, "K–Te": 3.87}, "lowest_mixture_of_other_formulas": [{"formula": "K2NbTe3O12", "space_group": "R-3m", "share_of_atoms": 0.667, "formation_energy_eV_per_atom": -1.626, "structure_is_from": "Alexandria"}, {"formula": "KNb5O13", "space_group": "Pbcm", "share_of_atoms": 0.176, "formation_energy_eV_per_atom": -2.877, "structure_is_from": "the Materials Project"}, {"formula": "KNbO3", "space_group": "R3m", "share_of_atoms": 0.139, "formation_energy_eV_per_atom": -2.777, "structure_is_from": "the Materials Project"}, {"formula": "O2", "space_group": "C2/m", "share_of_atoms": 0.018, "formation_energy_eV_per_atom": -0.028, "structure_is_from": "the Materials Project"}], "energy_above_that_mixture_meV_per_atom": -63}, "structure": {"cell": {"a": 7.216, "b": 10.184, "c": 7.45}, "sites": [["K", "4b", 0.25, 0.1333, 0], ["Nb", "4b", 0.25, 0.7398, 0.1963], ["Te", "4a", 0, 0, 0.4216], ["O", "4b", 0.25, 0.0728, 0.4171], ["O", "4b", 0.25, 0.6805, 0.4263], ["O", "8c", 0.0544, 0.6231, 0.105], ["O", "8c", 0.0559, 0.6233, 0.7381]], "relaxed_in": "r²SCAN", "before_relaxation": {"source": "a guess, made by putting other elements into another crystal's structure, and relaxing or resizing it with learned potentials", "space_group": "Ima2", "cell": {"a": 7.25, "b": 10.19, "c": 7.467}, "sites": [["K", "4b", 0.25, 0.1287, 0], ["Nb", "4b", 0.25, 0.7394, 0.1962], ["Te", "4a", 0, 0, 0.4185], ["O", "4b", 0.25, 0.0744, 0.4131], ["O", "4b", 0.25, 0.6795, 0.4242], ["O", "8c", 0.0558, 0.6233, 0.1024], ["O", "8c", 0.0563, 0.6234, 0.7341]]}}, "notes_on_the_results": {"notes": ["Through its 6 O, Nb shares corners with 2 Nb (Nb–O–Nb 139°) and 4 Te. Through its 6 O, Te shares corners with 4 Nb and 2 Te (Te–O–Te 135°). That count leaves out K.", "Another structure of this formula, one from our own calculations in space group Imma, lies 4 meV per atom above the crystal, which counts as a tie, and has nearly the same volume.", "The relaxed crystal is itself among the listed phases, one built by analogy with a form of TlNbTeO₆.", "No moments survive from a start with parallel spins.", "The band gap is indirect, from a point near k = (0, 0, 0.66) to Γ. The least direct gap lies at the zone-boundary point k = (0.5, 0.5, 0). Here k is in the reciprocal axes of the conventional cell."]}, "run_times": {"relaxation_and_ground_state": ["The learned potential PET-MAD, first guess at the structure, which DFT may not use (18 atoms): 15 s on 4 vCPUs (AMD EPYC).", "r²SCAN single point, 3 runs (18 atoms): from 19 s (3×3×3 k-mesh) to 37 s (45 k-points, spin-polarised) on 4 vCPUs (Intel Xeon), summing to 85 s.", "r²SCAN relaxation (18 atoms, 45 k-points, 6 steps): 9 s on 16 vCPUs (Intel Xeon).", "r²SCAN single point with band energies (18 atoms, 45 k-points, bands at 55 k-points): 6 s on 16 vCPUs (AMD EPYC).", "r²SCAN single point with band energies, 2 runs (18 atoms, 45 k-points): 17 s (bands at 7 k-points) and 27 s (bands at 26 k-points) on 4 vCPUs (Intel Xeon).", "r²SCAN+SOC single point with band energies (18 atoms, 3×3×3 k-mesh, bands at 10 k-points): 10 s on 16 vCPUs (Intel Xeon).", "Together these used 16 vCPU-minutes."]}}